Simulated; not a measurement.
{"formula": "Zr3N4", "space_group": "I-43d", "property": "point defect", "of": {"defect": "Ta on Zr's site"}, "method": {"name": "HSE06 supercell at one k-point, with the atoms held where r²SCAN left them after a search in PBEsol, and corrected for its size", "program": "VASP 6.6.1, with our DFT code for the band gap and the permittivities, and pydefect 0.10.1 for the correction", "known_error": "Twenty donors' levels were 0.13 eV from measured ones on average, but the eight deeper than 0.1 eV were 0.3 off and the worst 1.2."}, "notes": ["Charges from +1 to −1 were calculated, in a supercell of 56 atoms whose images lie 9.6 Å apart. There, at one mean-value k-point, away from Γ, VASP relaxed nine defect structures with PBEsol, and then, with r²SCAN, the best at each charge that the defect held. A relaxation stops, often at its first step in the second functional, once it is predicted to gain under 4 meV more in the first or 8 meV in the second, and that gain is counted. One that runs out of steps may have up to 50 meV left. The size correction (after Kumagai and Oba) uses a static permittivity of 44.", "Only the nearest neighbours are listed, so longer bonds may be left out.", "A shallow level's depth isn't the hybrid's own, since the model takes its mass and permittivity from the study in r²SCAN.", "The remaining notes are on the crystal's structure and ground state.", "The measured crystal that matches it was made under high pressure, and may be only metastable at normal pressure.", "A real form can lie above another if it is made at high pressure or temperature. DFT can also misrank two forms, as r²SCAN puts rutile above anatase, and hcp Co above bcc."], "caution": "The crystal's structure or ground state is in some doubt; see the notes after the results.", "structure": {"cell": {"a": 6.776}, "sites": [["Zr", "12a", 0.375, 0, 0.25], ["N", "16c", 0.0647, 0.0647, 0.0647]], "relaxed_in": "r²SCAN", "starting_structure": "a measured one from the Crystallography Open Database"}, "values": {"host_band_gap_eV": 1.56, "stable_charges": [1, 0], "transition_levels": [{"charges": "+1/0", "above_valence_band_eV": 1.56, "below_conduction_band_eV": 0.0, "kind": "shallow donor"}]}, "ground_state": {"method": "r²SCAN", "program": "our DFT code", "energy_above_hull_meV_per_atom": 61, "magnetic_order": "none"}, "notes_on_the_results": {"notes": ["VASP then ran HSE06 on two of the defect's structures and on the perfect cell, with the atoms held. Those are the states that were stable in r²SCAN or might become so, and the hybrid hasn't tested any other charge. The valence-band top is the perfect cell's highest level, moved by r²SCAN's step from its k-point to the true top, and the gap of 1.6 eV is HSE06's by our DFT code.", "As the Fermi level rises through the gap, the defect's charge goes from +1 to 0. (+1/0) is shallow: no deeper state of its electron was found, and a hydrogen-like model with a calculated band mass of 0.43 free-electron masses binds it by under 0.01 eV. No negative state was found to be stable in the gap.", "Counting from the valence-band top, the study from r²SCAN's energies, in the same gap, has (+1/0) shallow, under 0.01 eV from the conduction-band bottom by a hydrogen-like model.", "At a charge of +1, it has 8 N at 2.12 to 2.45 Å, where Zr had 8 N at 2.22 to 2.49 Å.", "Where Ta has a partly filled d or f shell, its levels are less sure, since its structures and spins are r²SCAN's, and a hybrid too can misplace such a shell. At a charge of −1 the extra electrons spread widely from each of the search's usual starting structures that settled in PBEsol, whose conduction band lies too low. So four distorted starting structures were relaxed again at a k-point where that band lies 0.39 eV higher. The lowest structure that kept those electrons localised gave no such state back at the usual k-point, with its atoms held. A DX centre isn't ruled out.", "The remaining notes are on the crystal's structure and ground state.", "The crystal lies 61 meV per atom above another structure of this formula, one from the Materials Project in space group Pnma.", "At its size, the gap in r²SCAN is typically 20 to 40% too narrow, by our tests, and can be under half the real one."]}, "run_times": {"this_property": ["Our DFT code, r²SCAN single point (14 atoms, 4×4×4 k-mesh): 8 s on 4 vCPUs (AMD EPYC).", "Our DFT code, HSE06 single point with band energies (14 atoms, 5×5×5 k-mesh, bands at 1 k-point): 42 s on 16 vCPUs (AMD EPYC).", "Our DFT code, r²SCAN single point with band energies (14 atoms, 5×5×5 k-mesh, bands at 4 k-points): 7 s on 4 vCPUs (AMD EPYC).", "Our DFT code, r²SCAN DFPT Γ-point phonons, permittivity and Born charges with their ground state (14 atoms, 6×6×6 k-mesh, further k-points of its own for the field's response): 42 s on 16 vCPUs (AMD EPYC).", "pydefect, finite-size charge corrections, 10 runs: 2 to 3 s each on 4 vCPUs, summing to 21 s.", "Its runs, timed or not, include those on the perfect crystal, and the semilocal search for the defect's structures."]}}